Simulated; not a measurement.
{"formula": "HfNb3Co8", "space_group": "R3m", "property": "magnetic moments under pressure", "method": {"name": "r²SCAN, from cells of slightly less and more volume with the shape and atoms relaxed, at 0 K", "program": "dft", "known_error": "In our tests of r²SCAN on three strongly magnetic metals, the net moment's fall with pressure was within 12% of the measured one in two of them, but three times too small in YFe₂, and in 29 crystals whose d ln m/d ln V was 1 or more, another meta-GGA found no magnetic order in half, and typically differed by a factor of two in the rest."}, "notes": ["The values leave out spin–orbit coupling.", "The remaining notes are on the crystal's structure and ground state.", "r²SCAN puts the magnetic metals Cr, Fe and Co too low in energy beside many of their compounds, so one that has been made can seem unstable, most of all where that element is among its competing phases.", "r²SCAN can give a metal moments that are too large, or that the real one lacks, and can choose the wrong order."], "values": {"log_moment_slope_with_log_volume": 1.31, "hydrostatic_bulk_modulus_GPa": 202}, "structure": {"cell": {"a": 4.812, "c": 23.603}, "sites": [["Hf", "3a", 0, 0, 0], ["Nb", "3a", 0, 0, 0.1267], ["Nb", "3a", 0, 0, 0.4977], ["Nb", "3a", 0, 0, 0.6181], ["Co", "3a", 0, 0, 0.3116], ["Co", "3a", 0, 0, 0.8111], ["Co", "9b", 0.167, 0.833, 0.8949], ["Co", "9b", 0.1668, 0.8332, 0.3944]], "relaxed_in": "r²SCAN", "starting_structure": "a calculated one, made by putting other elements into a structure from the Materials Project or the Crystallography Open Database and relaxing it with the learned potential PET-OMat"}, "ground_state": {"method": "r²SCAN", "program": "dft", "energy_above_hull_meV_per_atom": 42, "magnetic_order": "ferromagnetic"}, "notes_on_the_results": {"notes": ["With 2% less and more volume (steps of 0.02 in ln V), and the shape and atoms relaxed, in the same magnetic order, the pressure changes by +4.23 and −3.84 GPa, which is a bulk modulus of 202 GPa. Each 1% of volume changes a by 0.32% and c by 0.35%.", "The integral of the spin density's size, which is 1.22 μB per atom, changes by −2.56% when squeezed and by +2.69% when stretched, so d ln m/d ln V is 1.31. The net moment changes by −0.149 and +0.163 μB per formula unit."]}, "run_times": {"this_property": ["r²SCAN relaxation in a fixed cell, 5 runs (12 atoms, 500 k-points, spin-polarised): from 18 s (1 step) to 79 s (4 steps) on 16 vCPUs, summing to 3.5 min."]}}